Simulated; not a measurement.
{"formula": "KrF2", "space_group": "I4/mmm", "property": "orbital make-up of the electronic states", "method": {"name": "r²SCAN+rVV10, with Löwdin's projections of the states", "program": "our DFT code", "known_error": "In our tests on 61 crystals, our DFT code and VASP agreed within 0.05 eV on a centre and 1 point on a share nine times in ten, but another choice of orbitals often changes a share by 10 to 60% of itself, and typically moves a centre by 0.1 eV, or by 0.3 for an early metal's d and 0.7 for a metal's p."}, "notes": ["Our DFT code projects the states on free atoms' orbitals, made orthogonal by Löwdin's method, and our own script averages over energy, so counts and shares are approximate.", "A shell's centre is the mean energy of the middle 80% of its filled states, over all its element's atoms, and its marks are the means around their 10% and 90% points. Its count includes its share of the bonds, so a formally empty shell has one too.", "What a shell has below the lowest energy that is counted, as in the 2s bands of N, O and F, is left out, so its count can be short.", "Energies are from the valence-band top, and states are counted down to −12 eV. A shell may have gaps between its marks, so its centre is a mean and needn't be a level. Weight in a distant band can pull a mark far out, and the centre too.", "The shares of the highest filled and the lowest empty state are means over any states that are degenerate with them. Those within 0.3 eV can differ, since a flatter band nearby can outweigh that state.", "The rest of the states lies in shells that aren't named, such as most elements' outer s, or in no orbital, as between the atoms.", "The remaining notes are on the crystal's structure and ground state.", "In a crystal of molecules, the gap in r²SCAN+rVV10 was typically 35 to 45% narrower than by G₀W₀ in our tests."], "values": {"filled_shells": {"Kr 4p": {"electrons_per_atom": 4.8, "centre_eV": -3.33, "lower_mark_eV": -5.9, "upper_mark_eV": -0.3}, "F 2p": {"electrons_per_atom": 5.4, "centre_eV": -1.58, "lower_mark_eV": -4.9, "upper_mark_eV": -0.3}}, "shares_within_0.3_eV_of_the_valence_band_top_percent": {"F 2p": 67, "Kr 4p": 33}, "shares_within_0.3_eV_of_the_conduction_band_bottom_percent": {"Kr 4p": 52, "F 2p": 45, "the rest": 4}, "shares_of_the_highest_filled_state_percent": {"F 2p": 60, "Kr 4p": 40}, "shares_of_the_lowest_empty_state_percent": {"Kr 4p": 52, "F 2p": 43, "the rest": 5}}, "structure": {"cell": {"a": 4.038, "c": 6.465}, "sites": [["Kr", "2a", 0, 0, 0], ["F", "4e", 0, 0, 0.2942]], "relaxed_in": "r²SCAN+rVV10", "starting_structure": "a measured one from the Crystallography Open Database"}, "ground_state": {"method": "r²SCAN+rVV10", "program": "our DFT code", "energy_above_hull_meV_per_atom": 0, "magnetic_order": "none"}, "notes_on_the_results": {"notes": ["The remaining notes are on the crystal's structure and ground state.", "Its volume ends 7% smaller than in the measured structure from which it began. The calculation leaves out thermal and zero-point expansion."]}, "run_times": {"this_property": ["Our DFT code, r²SCAN+rVV10 single point with density of states (3 atoms, 8×8×8 k-mesh, 17×17×17 k-mesh for the density of states): 8 s on 4 vCPUs (AMD EPYC)."]}}